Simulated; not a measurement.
{"formula": "Li3OsO4", "space_group": "P2/c", "property": "altermagnetism and spin splitting", "method": {"name": "r²SCAN", "program": "dft", "known_error": "Its classing of a given order agreed with a second analysis for all 137 antiferromagnets in our tests, so it is as sure as the calculated order and structure."}, "notes": ["The values leave out spin–orbit coupling.", "The remaining notes are on the crystal's structure and ground state.", "With spin–orbit coupling a gap in r²SCAN is usually too narrow, so it needn't be nearer the real one than the gap without.", "The magnetic orders were compared without spin–orbit coupling, which is strong on Os, and can change which is lowest.", "r²SCAN can choose the wrong magnetic order, or give one to a crystal that really has none."], "caution": "The crystal's structure or ground state is in some doubt; see the notes after the results.", "structure": {"cell": {"a": 5.088, "b": 5.909, "c": 5.105, "beta": 109.88}, "sites": [["Li", "2e", 0, 0.0949, 0.25], ["Li", "2e", 0, 0.6392, 0.25], ["Li", "2f", 0.5, 0.8834, 0.25], ["Os", "2f", 0.5, 0.3575, 0.25], ["O", "4g", 0.2575, 0.1376, 0.0186], ["O", "4g", 0.2742, 0.39, 0.4963]], "relaxed_in": "r²SCAN", "starting_structure": "a calculated one from the Open Quantum Materials Database"}, "values": {"is_altermagnet": false, "largest_spin_moment_within_a_sphere_μB": 1.24}, "ground_state": {"method": "r²SCAN", "program": "dft", "energy_above_hull_meV_per_atom": 9, "magnetic_order": "antiferromagnetic"}, "notes_on_the_results": {"notes": ["In the calculated order, spins are opposed in all of the Os–Os pairs at 3.06 Å. The real crystal's pattern can be another.", "It isn't an altermagnet, since a translation takes one spin's atoms to the other's, which makes the two spins' bands the same at every k-point. None of the orders that were searched is one.", "The remaining notes are on the crystal's structure and ground state.", "The crystal lies 9 meV per atom above another structure of this formula, one from our own calculations in space group P-1.", "Without a U, the gap in r²SCAN of a compound with moments on an open d shell can be several times too narrow."]}}